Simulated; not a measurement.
{"fragment": "Ni(dmap)2", "formula": "NiC10H24N2O2", "covered_by": "H*, 18 in the cell, or 11.0 a nm²", "abbreviations": {"dmap": "1-dimethylamino-2-propoxide, C5H12NO"}, "face": "NiAl(110)", "about": "Part of a network of reactions for the thermal atomic layer deposition of NiAl on itself. The slab was cut from the crystal at rev-vdW-DF2's lattice (a = 2.881 Å), and is 6.2 Å thick, with its lowest 50% of atoms held and Al and Ni outermost. In rev-vdW-DF2 it had the lowest surface energy of 8 endings of 5 low-index faces that aren't polar, each in its smallest cell, at chemical potentials midway between those of the film's equilibria with its two neighbouring solids. In rev-vdW-DF2's tests of this slab with Cl, CO and an adatom, a finer k-mesh than the energies' moved an energy of adsorption by up to 0.02 eV (1.2%), a wider cell (where the site was the same) by 0.01 eV (1.1%), and more held layers by 0.04 eV (2.9%), where the percentages are of those energies' mean size.", "method": "Plane-wave PAW DFT in our DFT code. rev-vdW-DF2 made the structures and vibrations, from starts that learned potentials proposed, and r²SCAN+rVV10, optB88-vdW and RPBE are single points on those structures. optB88-vdW is close kin to rev-vdW-DF2, so their agreement shows little. RPBE has no dispersion, so it binds large fragments too weakly, to the slab and to each other. A star marks what is adsorbed. Energies are electronic, with no zero-point energy unless they say so. PET-MAD ran with D3 dispersion. The slab is Al56Ni56, with its lowest 56 atoms held, in a cell of 1.64 nm² by 27.5 Å, with a dipole correction. Its k-mesh is 2×2 shifted for structures and 3×3 for energies, which are extrapolated from a Gaussian smearing of 0.2 eV. Each energy had a search for lower electronic states. rev-vdW-DF2's also tested for a magnet, and the other methods have spin only where it found one. In a bond or a structure the slab's atoms are marked (s) and the layer's (l), and z is from the slab's highest atom under the layer alone. Atoms count as bonded within 1.22 times the sum of their covalent radii plus 0.1 Å, and hollows of different stacking aren't told apart. Wavenumbers are with the slab held still, so by the reduced mass the stretch of a bond to one of its atoms is too low, by up to about half where that atom is much the lighter. The layer is held still too, so the stretch of a heavy atom's bond to one of its light atoms can be several times too low. The layer's copies are spectators, and whatever the equation names is added to them. Every structure has that same count, which stay whole on the slab but are arranged anew, and its energy is taken against the layer alone, as its own search arranged it, which needn't be the lowest way. What is added can squeeze the spectators into the rest of a small cell, which can cost more than on a wide face at this coverage. Only a metal atom that is added, bare or in a complex, may bond to spectators, and not if one of its ligands is their like. Any other bond to one counts as another species, and so as another step. Whether such a layer would form, or last at a process's temperature, isn't tested here.", "the_layer_alone_in_rev-vdW-DF2": {"copies_by_their_bonds": {"H to 1 Al and 2 Ni": 13, "H to 1 Al and 1 Ni": 3, "H to 2 Al and 1 Ni": 2}}, "known_errors": ["Against 9 binding energies of H, O and small molecules on Ru, Rh and Ir, derived from measurements, the mean absolute error was 0.33 eV (29% of the mean size) in rev-vdW-DF2, 0.49 (43%) in r²SCAN+rVV10, 0.33 (29%) in optB88-vdW and 0.29 (25%) in RPBE. In rev-vdW-DF2, all of them were too strong. RPBE's error is mostly that of NH₃ and two alkanes, which it binds too weakly or not at all. In rev-vdW-DF2, 7 differences between them of over 0.2 eV (0.61 on average) were 25% off, and 100% had the right sign. So rev-vdW-DF2 missed our pass mark (0.2 eV and 25%, with differences under 50% off and 85% right in sign). Trends between faces are barely tested. No measured case had a halogen, a precursor or a large ligand, or was on Mo or a compound.", "In all 26 whole reactions that were checked against tabulated enthalpies (of metal halides, carbonyls and RuO₄), all four methods put the way from the gaseous precursor to the film too far uphill, by a mean 1.6 to 1.9 eV a molecule (47% to 57% of the mean size). Their spread doesn't show this error, and how it's shared among the steps is unknown.", "That check is of clean faces. Among spectators only two values were checked, water's binding among O on Ru and CO's barrier to burning among O on Rh (with 0.44 of a layer, against the measured 0.5), and the mean absolute error was 0.18 eV (20% of the mean size) in rev-vdW-DF2, 0.33 (37%) in r²SCAN+rVV10, 0.18 (21%) in optB88-vdW and 0.27 (30%) in RPBE. These are too few for a pass.", "A lower arrangement may exist. A fragment that is no step's reactant has seldom had such a start.", "Of 161 random states and tops on covered faces, a search twice as long from another seed found one lower by over 0.1 eV for 29 (18%), by 1.12 eV at most, and only a higher one for 25. It found one for 1 of the 2 that had none.", "In 14 random cases with no spin in the narrower cells, VASP's r²SCAN+rVV10 gave the saddles' heights over their two ends within 0.008 eV of this program's on average (1.0% of their mean size), and 0.04 eV at worst."], "search": "The learned potential PET-MAD relaxed 56 starts, and then 32 changes to the lowest. The starts brought the free molecule down onto the layer or into a hole in it, or took its poses from the clean face, so a lower form may lie behind a barrier. One more had DFT's state on the clean face, held while the spectators settled. Another learned potential relaxed the lowest again. DFT relaxed 5 of the proposed structures.", "reaction": "Ni(dmap)2(g) → Ni(dmap)2*", "its_energy_eV": {"covered": {"rev-vdW-DF2": -1.96, "r²SCAN+rVV10": -2.32, "optB88-vdW": -2.32, "RPBE": -0.06, "range": "2.26 eV, 136% of their mean size (0.36 eV without RPBE)", "signs": "agree"}, "clean": {"rev-vdW-DF2": -2.03, "r²SCAN+rVV10": -2.5, "optB88-vdW": -2.34, "RPBE": -0.29}}, "rise_from_the_clean_face_eV": {"rev-vdW-DF2": 0.07, "r²SCAN+rVV10": 0.18, "optB88-vdW": 0.02, "RPBE": 0.23, "range": "0.21 eV, 168% of their mean size (0.16 eV without RPBE)", "signs": "too near zero to tell"}, "in_rev-vdW-DF2": {"bonded": "O to 1 Al (×2)", "bonded_on_the_clean_face": "O to 1 Al (×2)", "bonds_to_the_slab_Å": {"O8–Al(s)": [1.84], "O27–Al(s)": [1.84]}, "own_bonds_Å": {"C2–C6": 1.52, "Ni1–O8": 2.02, "C6–O8": 1.43, "C6–C9": 1.52, "Ni1–N12": 2.17, "C9–N12": 1.5, "N12–C13": 1.48, "N12–C17": 1.48, "C21–C25": 1.52, "Ni1–O27": 2.03, "C25–O27": 1.42, "C25–C28": 1.52, "Ni1–N31": 2.14, "C28–N31": 1.49, "N31–C32": 1.48, "N31–C36": 1.48}, "bader_charge_e": -0.75, "bader_charges_e": {"Ni1": 0.73, "C2": 0.02, "C6": 0.51, "O8": -1.28, "C9": 0.28, "N12": -0.93, "C13": 0.32, "C17": 0.3, "C21": 0.02, "C25": 0.52, "O27": -1.28, "C28": 0.28, "N31": -0.93, "C32": 0.31, "C36": 0.31}, "work_function_eV": {"the_layer_alone": 4.53, "with_it": 3.05}, "moment_of_the_cell_μB": 1.14, "to_the_nearest_spectators_Å": ["H7–H(l) 2.17", "H11–H(l) 2.21", "H30–H(l) 2.25"], "structure_Å": "Ni1 0.00 0.00 2.85; C2 -0.28 -3.09 3.86; H3 0.45 -3.75 3.36; H4 0.29 -2.28 4.36; H5 -0.83 -3.67 4.62; C6 -1.23 -2.51 2.82; H7 -1.69 -3.36 2.28; O8 -0.50 -1.71 1.90; C9 -2.37 -1.64 3.33; H10 -2.98 -2.17 4.09; H11 -3.02 -1.43 2.47; N12 -1.89 -0.33 3.87; C13 -1.80 -0.42 5.34; H14 -1.00 -1.10 5.64; H15 -1.60 0.58 5.75; H16 -2.76 -0.77 5.76; C17 -2.89 0.71 3.54; H18 -3.00 0.79 2.45; H19 -2.57 1.68 3.93; H20 -3.88 0.46 3.97; C21 3.28 -0.62 3.71; H22 3.78 -1.42 3.14; H23 3.99 -0.21 4.44; H24 2.43 -1.07 4.24; C25 2.80 0.45 2.73; H26 3.68 0.74 2.12; O27 1.79 -0.07 1.89; C28 2.26 1.75 3.30; H29 2.97 2.23 4.01; H30 2.12 2.43 2.45; N31 0.92 1.59 3.95; C32 0.17 2.85 3.82; H33 -0.03 3.06 2.76; H34 0.75 3.70 4.25; H35 -0.78 2.78 4.36; C36 1.13 1.32 5.39; H37 1.76 2.11 5.84; H38 1.63 0.35 5.54; H39 0.17 1.30 5.92; Al(s) -0.55 -1.77 0.06; Al(s) 1.83 -0.09 0.05; H(l) -1.96 -4.74 0.63; H(l) -4.28 -1.33 0.66; H(l) 2.83 3.51 0.61"}, "run_times": ["a search for a fragment's layers with the learned potential PET-MAD (151 atoms): 2,914 s on 16 vCPUs (AMD EPYC).", "anneals by molecular dynamics, and relaxations with a learned potential, and not DFT (130 atoms): 34 s on one shared H100.", "relaxations with a learned potential, and not DFT, 2 runs (130 to 169 atoms): 1 to 2 s each on one shared H100.", "rev-vdW-DF2 relaxation of a slab in our DFT code, 9 runs (130 to 169 atoms): 80 to 1,077 s each on 16 vCPUs (AMD EPYC, Intel Xeon).", "rev-vdW-DF2 single point on a slab in our DFT code, with a search for lower electronic states, 3 runs (130 atoms): 43 to 1,575 s each on 16 vCPUs (AMD EPYC, Intel Xeon).", "a search for a fragment's poses with the learned potential PET-MAD (151 atoms): 1,405 s on 16 vCPUs (AMD EPYC).", "a search for a fragment's poses among spectators with the learned potential PET-MAD (169 atoms): 697 s on 16 vCPUs (AMD EPYC).", "a search for spectators' places around a held fragment with the learned potential PET-MAD (169 atoms): 286 s on 16 vCPUs (AMD EPYC).", "r²SCAN+rVV10 single point on a slab in our DFT code, with a search for lower electronic states (130 atoms): 519 s on 16 vCPUs (Intel Xeon).", "optB88-vdW single point on a slab in our DFT code, with a search for lower electronic states (130 atoms): 133 s on 16 vCPUs (Intel Xeon).", "RPBE single point on a slab in our DFT code, with a search for lower electronic states (130 atoms): 71 s on 16 vCPUs (AMD EPYC).", "rev-vdW-DF2 single point on a slab in our DFT code, with a search for lower electronic states (169 atoms): 276 s on 32 vCPUs (AMD EPYC).", "rev-vdW-DF2 force constants of an adsorbate by finite differences in our DFT code, 7 runs (169 atoms): 1,652 to 4,792 s each on 16 vCPUs (AMD EPYC, Intel Xeon).", "r²SCAN+rVV10 single point on a slab in our DFT code, with a search for lower electronic states (169 atoms): 303 s on 32 vCPUs (AMD EPYC).", "optB88-vdW single point on a slab in our DFT code, with a search for lower electronic states (169 atoms): 190 s on 32 vCPUs (AMD EPYC).", "RPBE single point on a slab in our DFT code, with a search for lower electronic states (169 atoms): 160 s on 32 vCPUs (AMD EPYC)."]}